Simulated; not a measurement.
{"formula": "Zn2Ga", "space_group": "Cmcm", "property": "optical response and colour of a metal", "method": {"name": "r²SCAN", "program": "dft", "known_error": "In our tests on 21 metals, its reflectance near 633 nm missed the measured one by 4 percentage points in the median, but by 19 to 28 in copper, TiN and AuAl₂, and in an earlier test by 38 in VN."}, "notes": ["The spectrum is that of independent particles, without local fields or spin–orbit coupling. The free electrons' damping isn't calculated, but taken as 0.1 eV. The transitions between bands are smeared by 0.1 eV, and their lifetimes, which would smooth peaks and dips, are left out.", "A reflectance is a flat surface's at normal incidence, and the colour is that of its mirror reflection in daylight. They and ε are means over polarisations. The film is free-standing and has that mean ε, and the sunlight is AM1.5G. The sphere is far smaller than the wavelength, and a value for a range is a mean over photon energy.", "The lowest plasmon is taken as the first energy at which ε₁ rises through zero with an ε₂ under 2, or under 5 if that zero is sharp. The strongest peak of energy loss can lie far higher. Over 8 eV ε₁ often grazes zero, so the plasmon can be many eV wide, and another zero could have counted. Its energy hasn't been tested against measurement."], "caution": "The crystal's structure or ground state is in some doubt; see the notes after the results.", "structure": {"cell": {"a": 2.819, "b": 13.288, "c": 5.052}, "sites": [["Zn", "4c", 0, 0.0459, 0.25], ["Zn", "4c", 0, 0.3839, 0.25], ["Ga", "4c", 0, 0.7154, 0.25]], "relaxed_in": "r²SCAN", "starting_structure": "a calculated one from the Alexandria database"}, "values": {"unscreened_plasma_energy_of_free_electrons_eV": 10.05, "least_unscreened_plasma_energy_over_polarisations_eV": 7.79, "polarisation_of_plasmon_and_onset": "along a", "lowest_plasmon_eV": 12.92, "interband_onset_eV": null, "reflectance_percent": {"450 nm": 89, "550 nm": 85, "633 nm": 81, "650 nm": 81}, "permittivity_at_633_nm": {"ε1": -28, "ε2": 35}, "interband_ε2": {"0.5 eV": 167, "0.75 eV": 84, "1 eV": 35, "1.25 eV": 23, "1.5 eV": 22, "2 eV": 34, "3 eV": 8.2, "5 eV": 1.3}, "plasmonic_quality_−ε1/ε2_at_633_nm": 0.79, "colour_CIELAB": {"L*": 94, "a*": -1, "b*": -3, "C*": 3}, "sunlight_absorbed_by_an_opaque_piece_percent": 14, "daylight_through_a_10_nm_film_percent": 8, "width_of_hyperbolic_range_eV": 0.0, "absorption_of_a_small_sphere_in_water_um2_per_um3": {"400 to 700 nm": 3.3, "700 to 1350 nm": 1.9}, "mean_interband_ε2_from_800_to_2500_nm": 58}, "ground_state": {"method": "r²SCAN", "program": "dft", "energy_above_hull_meV_per_atom": 95, "magnetic_order": "none"}, "notes_on_the_results": {"notes": ["The free electrons' plasma energy is 10.05 eV (11.2 along a, 7.8 along b and 10.8 along c). The plasmon is given for light polarised along a, where the crystal conducts best. With the transitions between bands, the lowest plasmon lies at 12.92 eV, where that polarisation's ε₁ rises through zero and ε₂, with the free electrons' part, is 0.46.", "Up to 8 eV, the mean ε₂ of the transitions between bands has a local peak of 34 at 2.0 eV. For light polarised along a, the ε₂ of the transitions between bands is already over 1 at 0.3 eV, the lowest energy that is looked at, so no onset is given. But it falls under 1 higher up. Counting only energies below 5 eV, it stays there longest from 4.34 eV, and that stretch lasts up to 22 eV, as far as is looked. A clear window, in which it stays under 1 just above the plasmon, is looked for only where the plasmon lies under 5 eV.", "At 633 nm, by axis, ε is −54 + 9.6i along a, 3.8 + 60i along b and −34 + 37i along c. Depending on the polarisation, it reflects 95% along a, 69% along b and 80% along c, a contrast of 27 points by the unrounded values.", "Between 0.5 and 5 eV, a small sphere of it in water absorbs with its most prominent peak at 1.56 eV, where its cross-section for each volume is 3.4 μm² per μm³ and ε is −1.7 + 25i for the polarisation that absorbs most. By 5 eV that cross-section has risen further, to 37. The sphere's plasmon needs ε₁ near −3.5 and a small ε₂.", "From 1.58 eV to 2.00 eV, ε₁ is negative for one polarisation and positive for another. But to count as hyperbolic it has to be larger in size than ε₂ in both, and no such range is 0.05 eV wide. Within that stretch it comes nearest at 1.68 eV, where ε is −74 + 15i along a, 12 + 33i along b and −31 + 35i along c.", "The remaining notes are on the crystal's structure and ground state.", "Another structure of this formula, one from Alexandria in space group P-3m1, lies 29 meV per atom below the crystal."]}, "run_times": {"this_property": ["r²SCAN single point with independent-particle optics (6 atoms, 756 k-points, 378-point k-mesh for the optics, 70 bands, k·p interpolation between the k-points): 55 s on 4 vCPUs (AMD EPYC)."]}}